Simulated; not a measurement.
{"formula": "Mn2Fe3Ti(PO4)6", "space_group": "P1", "property": "band gap and magnetic moments under pressure", "method": {"name": "r²SCAN+U (U = 1.7 eV on Mn, 2.5 eV on Fe and 1.4 eV on Ti), from cells of slightly less and more volume with the shape and atoms relaxed, at 0 K", "program": "dft", "known_error": "In our tests of r²SCAN on nine mostly stiff crystals without moments, the gap's dE/d ln V was on average 1.0 eV from the measured one and its dE/dP 7 meV per GPa, though a soft crystal's error per GPa can be many times that, and those tests say nothing of a magnet's slopes."}, "notes": ["The remaining notes are on the crystal's structure and ground state.", "In our tests on oxides, the gap in r²SCAN with a U missed measured ones by 0.5 eV on average, and was about as often too wide as too narrow.", "r²SCAN+U can choose the wrong magnetic order, or give one to a crystal that really has none.", "With a U, an order of the d orbitals can distort a crystal far more than it really does."], "caution": "Some of these results are doubtful; see the notes after them.", "structure": {"cell": {"a": 8.408, "b": 8.43, "c": 8.569, "alpha": 119.21, "beta": 90.99, "gamma": 118.93}, "sites": [["Mn", "1a", 0, 0, 0], ["Mn", "1a", 0.4991, 0.0021, 0.5034], ["Fe", "1a", 0.1436, 0.7007, 0.8471], ["Fe", "1a", 0.3602, 0.2922, 0.6478], ["Fe", "1a", 0.8591, 0.2967, 0.1509], ["Ti", "1a", 0.6423, 0.7075, 0.3532], ["P", "1a", 0.0422, 0.7965, 0.2465], ["P", "1a", 0.2522, 0.5049, 0.4582], ["P", "1a", 0.4506, 0.2064, 0.9605], ["P", "1a", 0.5524, 0.7898, 0.0391], ["P", "1a", 0.7526, 0.4922, 0.5414], ["P", "1a", 0.961, 0.1978, 0.7491], ["O", "1a", 0.0417, 0.8289, 0.0812], ["O", "1a", 0.0914, 0.3218, 0.2644], ["O", "1a", 0.1151, 0.1699, 0.6813], ["O", "1a", 0.1925, 0.6315, 0.613], ["O", "1a", 0.2394, 0.9711, 0.4012], ["O", "1a", 0.25, 0.0386, 0.9537], ["O", "1a", 0.3246, 0.3983, 0.509], ["O", "1a", 0.3929, 0.8141, 0.9958], ["O", "1a", 0.4123, 0.6785, 0.4319], ["O", "1a", 0.4353, 0.1662, 0.7647], ["O", "1a", 0.4979, 0.4339, 0.1166], ["O", "1a", 0.5153, 0.5707, 0.8899], ["O", "1a", 0.5728, 0.8335, 0.2388], ["O", "1a", 0.5932, 0.3185, 0.563], ["O", "1a", 0.6057, 0.1799, 0.0098], ["O", "1a", 0.6811, 0.5992, 0.4831], ["O", "1a", 0.7534, 0.9665, 0.0525], ["O", "1a", 0.76, 0.0178, 0.5938], ["O", "1a", 0.8197, 0.3762, 0.3894], ["O", "1a", 0.8816, 0.8155, 0.3162], ["O", "1a", 0.9128, 0.6824, 0.7341], ["O", "1a", 0.9539, 0.1678, 0.9169], ["O", "1a", 0.9976, 0.4186, 0.8119], ["O", "1a", 0.999, 0.5715, 0.1743]], "relaxed_in": "r²SCAN+U (U = 1.7 eV on Mn, 2.5 eV on Fe and 1.4 eV on Ti)", "starting_structure": "a calculated one from the Materials Project"}, "values": {"gap_slope_with_pressure_meV_per_GPa": 13.8, "gap_slope_with_log_volume_eV": -1.78, "least_direct_gap_slope_with_log_volume_eV": -1.56, "log_moment_slope_with_log_volume": 0.15, "hydrostatic_bulk_modulus_GPa": 129}, "ground_state": {"method": "r²SCAN+U", "program": "dft", "energy_above_hull_meV_per_atom": 27, "band_gap_eV": 0.09, "magnetic_order": "ferrimagnetic", "kind_of_order_is_decided_in_this_method": false}, "notes_on_the_results": {"notes": ["With 1% less and more volume (steps of 0.01 in ln V), and the shape and atoms relaxed, in the same magnetic order, the pressure changes by +1.32 and −1.27 GPa, which is a bulk modulus of 129 GPa. Each 1% of volume changes a by 0.39%, b by 0.37% and c by 0.28%, and the angles too.", "The r²SCAN+U gap changes by +19 meV when squeezed and by −17 meV when stretched, so dE/d ln V is −1.78 eV and dE/dP is 13.8 meV per GPa.", "The least direct gap changes by +17 meV when squeezed and by −14 meV when stretched, so its dE/d ln V is −1.56 eV and its dE/dP is 12.1 meV per GPa.", "The integral of the spin density's size, which is 0.67 μB per atom, changes by −0.15% when squeezed and by +0.16% when stretched, so d ln m/d ln V is 0.15. The net moment doesn't change.", "Its elastic constants didn't settle whether the structure is mechanically stable, and these results are for it with its symmetry kept.", "The remaining notes are on the crystal's structure and ground state.", "The crystal's relaxation began in space group R3 with 36 atoms in the primitive cell, and didn't keep that symmetry.", "The magnetic order is undecided, since the lowest states are too close to rank with confidence."]}, "run_times": {"this_property": ["r²SCAN+U relaxation in a fixed cell, 9 runs (72 atoms, 108 k-points, spin-polarised): from 8.3 min (1 step) to 23 min (6 steps) on 16 vCPUs (AMD EPYC), summing to 2.4 h.", "r²SCAN+U single point, 3 runs (36 atoms, 6×6×6 k-mesh, spin-polarised): 3.1 to 3.3 min each on 16 vCPUs (AMD EPYC), summing to 9.7 min.", "r²SCAN+U single point with band energies, 3 runs (36 atoms, 6×6×6 k-mesh, spin-polarised): from 5.9 min (bands at 262 k-points) to 7.2 min (bands at 263 k-points) on 16 vCPUs (AMD EPYC), summing to 19 min.", "Together these used 46 vCPU-hours."]}}